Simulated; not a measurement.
{"formula": "TmVO4", "space_group": "I4_1/amd", "property": "surface energy and band edges", "of": {"face": "(1 1 0)", "termination": "2 O, with TmV at 0.93 Å beneath it as cut"}, "method": {"name": "r²SCAN on a slab, with HSE06 for the band edges that are marked so", "program": "our DFT code", "known_error": "In our tests on ten faces, ionisation energies were on average 0.4 eV off in HSE06 and 0.8 in r²SCAN, and up to 1.1 and 1.7 too low (MgO), and seven faces' affinities 0.3 and 0.4 eV off on average, and up to 0.9 and 1.2; the surface energy is untested."}, "notes": ["The band edges are the crystal's own, and leave out the face's states in the gap.", "The cut breaks 13.0 Tm–O (2.25 Å) bonds per nm², for the two new faces together.", "The band edges leave out the 4f levels of Tm, which may really lie in the gap and set the ionisation energy or the affinity.", "The slab is bare and stoichiometric. A learned potential (PET-OMat) chose its cut and starting positions, from which r²SCAN relaxed it, with its middle held. A reconstruction may have been missed.", "The remaining notes are on the crystal's structure and ground state.", "Tm is calculated as trivalent, with its 4f electrons held in the core, so their moment and levels are left out. Its PAW file is pslibrary's, regenerated with an added f projector that was set by agreement with VASP.", "Tm's empty 4f level may really lie below the conduction band, and narrow the gap.", "The gap in r²SCAN is usually too narrow, unless a real 4f level lies inside it."], "values": {"surface_energy_J_per_m2": 0.97, "ionisation_energy_eV": 8.29, "electron_affinity_eV": 4.97, "ionisation_energy_hse06_eV": 9.03, "electron_affinity_hse06_eV": 4.56, "gap_at_face_eV": 2.97, "filled_surface_states_above_valence_top_eV": 0.35, "tensile_surface_stress_averaged_over_directions_N_per_m": 1.9, "outer_atoms_move_out_from_slab_middle_A": {"O": 0.04}}, "structure": {"origin_choice": 2, "cell": {"a": 7.026, "c": 6.214}, "sites": [["Tm", "4a", 0, 0.75, 0.125], ["V", "4b", 0, 0.25, 0.375], ["O", "16h", 0, 0.0639, 0.199]], "relaxed_in": "r²SCAN", "starting_structure": "a calculated one from the Materials Project", "slab": {"atoms": 60, "thickness_A": 24.8, "surface_cell": {"a": 5.86, "b": 5.86, "gamma": 116.0}}}, "ground_state": {"method": "r²SCAN", "program": "our DFT code", "energy_above_hull_meV_per_atom": 0, "magnetic_order_without_4f_moments": "none"}, "run_times": {"this_property": ["The learned potential PET-OMat, first guess at the structure, which DFT may not use (12 atoms): 7 s on 4 vCPUs (AMD EPYC).", "The learned potential PET-OMat, screening and relaxations of candidate slabs, 3 runs (at most 128 atoms): from 1.7 min (1 face) to 6.9 min (13 faces) on 16 vCPUs, summing to 11 min.", "Our DFT code, r²SCAN relaxation in a fixed cell (36 atoms, 9 k-points, cell with vacuum, 5 steps): 11 s on 16 vCPUs (AMD EPYC).", "Our DFT code, r²SCAN single point, 2 runs: 8 s (12 atoms, 84 k-points) and 27 s (36 atoms, 12 k-points, cell with vacuum) on 4 vCPUs.", "Our DFT code, r²SCAN relaxation in a fixed cell, 5 runs (9 k-points, cell with vacuum): from 13 s (36 atoms, 5 steps) to 21 s (60 atoms, 5 steps) on 16 vCPUs (AMD EPYC), summing to 91 s.", "Our DFT code, r²SCAN single point, 5 runs (cell with vacuum): from 14 s (36 atoms, 16 k-points) to 26 s (60 atoms, 16 k-points) on 16 vCPUs (AMD EPYC), summing to 97 s.", "Our DFT code, r²SCAN single point, 5 runs: from 9 s (12 atoms, 80 k-points) to 19 s (36 atoms, 9 k-points, cell with vacuum) on 4 vCPUs (AMD EPYC), summing to 75 s.", "Our DFT code, r²SCAN single point with band energies, 3 runs (60 atoms, cell with vacuum): from 19 s (12 k-points, bands at 16 k-points) to 47 s (16 k-points, bands at 38 k-points) on 16 vCPUs (AMD EPYC), summing to 1.8 min.", "Our DFT code, r²SCAN single point with band energies, 2 runs (12 atoms, bands at 1 k-point): 4 s (32 k-points) and 5 s (45 k-points) on 4 vCPUs (AMD EPYC).", "Our DFT code, HSE06 single point with band energies (12 atoms, 32 k-points, bands at 1 k-point): 19 s on 16 vCPUs (AMD EPYC).", "Our DFT code, HSE06 single point, 3 runs (36 atoms, cell with vacuum): from 3.8 min (4 k-points) to 5.5 min (9 k-points) on 16 vCPUs (AMD EPYC), summing to 14 min.", "Together these used 8.2 vCPU-hours.", "These runs were for 3 cuts of its faces together."]}}